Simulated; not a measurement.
{"formula": "VFePt6", "space_group": "P4/mmm", "property": "Bader charges", "method": {"name": "r²SCAN, with Bader's analysis of the density", "program": "our DFT code", "known_error": "In our tests on over 100 crystals, our DFT code's and VASP's mean charges of an element differed by 0.01 e in the median, and by about 0.3 e at most, in perchlorates, where our DFT code's match a calculation with all the electrons."}, "notes": ["Sites are numbered by element in the order of the structure's list, and are given only where an element's atoms differ by 0.05 e or more.", "A Bader charge is not an oxidation state: in a salt it's usually smaller, and in an alloy it also counts how the atoms share the space.", "Our own script averages the atoms' charges, and gives any maximum of the density on a bond between two like atoms of a non-metal or metalloid to those atoms.", "Electrons between the atoms, as in an electride, count as an atom's unless the density has a maximum there.", "The values leave out spin–orbit coupling.", "The remaining notes are on the crystal's structure and ground state.", "r²SCAN can give a metal moments that are too large, or that the real one lacks, and can choose the wrong order."], "structure": {"cell": {"a": 3.89, "c": 7.784}, "sites": [["V", "1a", 0, 0, 0], ["Fe", "1b", 0, 0, 0.5], ["Pt", "1c", 0.5, 0.5, 0], ["Pt", "1d", 0.5, 0.5, 0.5], ["Pt", "4i", 0, 0.5, 0.2491]], "relaxed_in": "r²SCAN", "starting_structure": "a calculated one from the Alexandria database"}, "values": {"mean_charges_e": {"V": 1.43, "Fe": 1.03, "Pt": -0.41}, "charges_of_unlike_sites_e": {"Pt1": -0.44, "Pt2": -0.37, "Pt3": -0.41}, "mean_basin_volumes_Å3": {"V": 9.1, "Fe": 9.6, "Pt": 16.5}}, "ground_state": {"method": "r²SCAN", "program": "our DFT code", "energy_above_hull_meV_per_atom": 0, "magnetic_order": "ferromagnetic"}, "run_times": {"this_property": ["Our DFT code, r²SCAN single point with Bader charges (8 atoms, 784 k-points, spin-polarised): 93 s on 4 vCPUs (AMD EPYC)."]}}